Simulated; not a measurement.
{"formula": "PdCl2", "space_group": "R-3", "property": "effective masses", "method": {"name": "r²SCAN+rVV10 without spin–orbit coupling or phonons, as the bare bands' conductivity masses, averaged over each edge's carriers at 300 K", "program": "The DFT code and BoltzTraP2 26.3.1"}, "notes": ["A carrier's mass is the harmonic mean over directions.", "The distance to the next band is the least at one k-point, among the states within 0.1 eV of the edge.", "A density-of-states mass gives the effective density of states at 300 K, and can lie under the conductivity mass where a band isn't parabolic.", "Coordinates of k are in the reciprocal axes of the conventional cell.", "The remaining notes are on the crystal's structure and ground state.", "Another structure of this formula may hold other molecules, as an isomer does, and then isn't a form of the same compound."], "caution": "Some of these results are doubtful; see the notes after them.", "structure": {"cell": {"a": 12.916, "c": 8.536}, "sites": [["Pd", "18f", 0.0582, 0.1669, 0.3392], ["Cl", "18f", 0.0507, 0.7768, 0.5017], ["Cl", "18f", 0.0586, 0.1677, 0.8169]], "relaxed_in": "r²SCAN+rVV10", "starting_structure": "a calculated one from the Materials Project"}, "values": {"electron_mass_mₑ": 2.2, "electron_masses_by_direction_mₑ": {"in the ab plane": 2.7, "along c": 1.7}, "electron_density_of_states_mass_mₑ": 1.9, "effective_density_of_conduction_states_at_300_K_per_cm3": 6.4e+19, "conduction_bottom_at": "zone-boundary point k = (0, 1, 0.5)", "distance_to_the_next_conduction_band_eV": 0.18, "hole_mass_mₑ": 9.7, "hole_masses_by_direction_mₑ": {"in the ab plane": 12, "along c": 7.1}, "hole_density_of_states_mass_mₑ": 17, "effective_density_of_valence_states_at_300_K_per_cm3": 1.7e+21, "valence_top_at": "near k = (0.15, 0.59, 0.11)", "distance_to_the_next_valence_band_eV": 0.0}, "ground_state": {"method": "r²SCAN+rVV10", "program": "dft", "energy_above_hull_meV_per_atom": 5, "magnetic_order": "none"}, "notes_on_the_results": {"notes": ["The gap of these bands, 1.32 eV, is well under HSE06's with spin–orbit coupling, 2.50, so their edges may be other states than the real ones, or have other shapes.", "The remaining notes are on the crystal's structure and ground state.", "The crystal lies 5 meV per atom above another structure of this formula, one from the Materials Project in space group P2_1/c.", "In our tests on crystals of molecules, so narrow a gap in r²SCAN+rVV10 was typically 25 to 40% narrower than HSE06's."], "on_the_method": {"known_error": "We have no test on crystals of molecules or on bands as narrow as its holes', whose masses depend strongly on the functional, and whose real carriers often hop as small polarons."}}, "run_times": {"this_property": ["r²SCAN+rVV10 single point with band energies, 5 runs (18 atoms, 3×3×3 k-mesh): from 8 s (bands at 30 k-points) to 19 s (bands at 320 k-points) on 16 vCPUs (AMD EPYC), summing to 69 s.", "r²SCAN+rVV10 single point with band energies (18 atoms, 3×3×3 k-mesh, bands at 1 k-point): 14 s on 4 vCPUs (Intel Xeon).", "BoltzTraP2, band interpolation and Boltzmann transport (18 atoms, 14 bands, 314 irreducible k-points): 6 s on 4 vCPUs (AMD EPYC).", "Together these used 20 vCPU-minutes."]}}